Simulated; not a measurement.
{"step": "Ir(CH2CHCH2)3* → Ir(CH2CHCH2)2(CH2CCH2)* + H*", "covered_by": "O*, 8 in the cell, or 5.0 a nm²", "face": "Ir(111)", "about": "Part of a network of reactions for the thermal atomic layer deposition of Ir on itself. The slab was cut from the crystal at rev-vdW-DF2's lattice (a = 3.859 Å), and is 11.1 Å thick, with its lowest 67% of atoms held. In rev-vdW-DF2's tests of this slab with Cl, CO and an adatom, a finer k-mesh than the energies' moved an energy of adsorption by up to 0.02 eV (1.0%), a wider cell (where the site was the same) by 0.05 eV (2.3%), and more held layers by 0.06 eV (2.9%), where the percentages are of those energies' mean size.", "method": "Plane-wave PAW DFT in our DFT code. rev-vdW-DF2 made the structures and vibrations, from starts that learned potentials proposed, and r²SCAN+rVV10, optB88-vdW and RPBE are single points on those structures. optB88-vdW is close kin to rev-vdW-DF2, so their agreement shows little. RPBE has no dispersion, so it binds large fragments too weakly, to the slab and to each other. A star marks what is adsorbed. Energies are electronic, with no zero-point energy unless they say so. PET-MAD ran with D3 dispersion. The slab is Ir150, with its lowest 100 atoms held, in a cell of 1.61 nm² by 32.5 Å, with a dipole correction. Its k-mesh is 2×2 shifted for structures and 3×3 shifted for energies, which are extrapolated from a Gaussian smearing of 0.2 eV. Each energy had a search for lower electronic states. rev-vdW-DF2's also tested for a magnet, and the other methods have spin only where it found one. In a bond or a structure the slab's atoms are marked (s) and the layer's (l), and z is from the slab's highest atom under the layer alone. Atoms count as bonded within 1.22 times the sum of their covalent radii plus 0.1 Å, and hollows of different stacking aren't told apart. Wavenumbers are with the slab held still, so by the reduced mass the stretch of a bond to one of its atoms is too low, by up to about half where that atom is much the lighter. The layer is held still too, so the stretch of a heavy atom's bond to one of its light atoms can be several times too low. The layer's copies are spectators, and whatever the equation names is added to them. Every structure has that same count, which stay whole on the slab but are arranged anew, and its energy is taken against the layer alone, as its own search arranged it, which needn't be the lowest way. What is added can squeeze the spectators into the rest of a small cell, which can cost more than on a wide face at this coverage. Only a metal atom that is added, bare or in a complex, may bond to spectators, and not if one of its ligands is their like. Any other bond to one counts as another species, and so as another step. Whether such a layer would form, or last at a process's temperature, isn't tested here. Each reactant and product is at its lowest found, in a cell of its own with the whole layer. But Ir(CH2CHCH2)3* was sought by landing the free molecule, so a lower form may lie behind a barrier. A path may pass through such a form, and the values still count from the given one.", "the_layer_alone_in_rev-vdW-DF2": {"copies_by_their_bonds": {"O to 3 Ir": 8}}, "search": "The learned potential PET-MAD began 18 scans and 40 guesses with the bonds half made, tried tops in 64 further arrangements of the spectators, and refined the lowest. DFT tried 3 of its lowest paths, and a lower one may exist. Moves between sites, of the spectators too, are taken to be faster than the step.", "known_errors": ["Against 15 barriers of small molecules on Ru, Rh, Ir and NiAl, derived from measurements (three are those of functionals that match molecular beams, one of them RPBE), the mean absolute error was 0.41 eV (46% of the mean size) in rev-vdW-DF2, 0.50 (55%) in r²SCAN+rVV10, 0.35 (39%) in optB88-vdW and 0.16 (18%) in RPBE. On average rev-vdW-DF2 put the 7 from the gas 0.56 eV (77%) too low, the 5 splittings on the surface 0.29 eV (31%) too low and the 3 recombinations 0.28 eV (22%) too high. In rev-vdW-DF2, 29 differences between them of over 0.2 eV (0.87 on average) were 58% off, and 86% had the right sign. So rev-vdW-DF2 missed our pass mark (0.2 eV and 25%, with differences under 50% off and 85% right in sign). RPBE met it. Trends between faces are barely tested. No measured case had a halogen, a precursor or a large ligand, or was on Mo or a silicide.", "In all 26 whole reactions that were checked against tabulated enthalpies (of metal halides, carbonyls and RuO₄), all four methods put the way from the gaseous precursor to the film too far uphill, by a mean 1.6 to 1.9 eV a molecule (47% to 57% of the mean size). Their spread doesn't show this error, and how it's shared among the steps is unknown.", "That check is of clean faces. Among spectators only two values were checked, water's binding among O on Ru and CO's barrier to burning among O on Rh (with 0.44 of a layer, against the measured 0.5), and the mean absolute error was 0.18 eV (20% of the mean size) in rev-vdW-DF2, 0.33 (37%) in r²SCAN+rVV10, 0.18 (21%) in optB88-vdW and 0.27 (30%) in RPBE. These are too few for a pass.", "A lower arrangement may exist. A fragment that is no step's reactant has seldom had such a start.", "Of 161 random states and tops on covered faces, a search twice as long from another seed found one lower by over 0.1 eV for 29 (18%), by 1.12 eV at most, and only a higher one for 25. It found one for 1 of the 2 that had none.", "In 14 random cases with no spin in the narrower cells, VASP's r²SCAN+rVV10 gave the saddles' heights over their two ends within 0.008 eV of this program's on average (1.0% of their mean size), and 0.04 eV at worst."], "outcome": "The top is a saddle that was converged on DFT's forces, with a negative curvature along its mode. DFT relaxations from its two sides gave the structures before and after it. Those could stop at 0.05 eV/Å, so either may be a shelf and no true minimum.", "top_above_the_reactants_eV": {"covered": {"rev-vdW-DF2": 0.46, "r²SCAN+rVV10": 0.43, "optB88-vdW": 0.47, "RPBE": 0.5, "range": "0.07 eV, 15% of their mean size (0.04 eV without RPBE)"}, "clean": {"rev-vdW-DF2": 0.48, "r²SCAN+rVV10": 0.42, "optB88-vdW": 0.5, "RPBE": 0.49}}, "top_above_the_free_molecule_eV": {"covered": {"rev-vdW-DF2": -0.93, "r²SCAN+rVV10": -1.35, "optB88-vdW": -0.99, "RPBE": 0.77, "range": "2.12 eV, 210% of their mean size (0.42 eV without RPBE)", "signs": "differ, but only by RPBE's"}, "clean": {"rev-vdW-DF2": -1.0, "r²SCAN+rVV10": -1.38, "optB88-vdW": -1.03, "RPBE": 0.55}}, "rise_of_the_top_from_the_clean_face_eV": {"rev-vdW-DF2": 0.06, "r²SCAN+rVV10": 0.03, "optB88-vdW": 0.04, "RPBE": 0.22, "range": "0.19 eV, of values near zero (0.03 eV without RPBE)", "signs": "too near zero to tell"}, "rates": {"about": "By transition-state theory, at kT/h over the highest in free energy of the top and the two sides, with no tunnelling, diffusion or count of equivalent paths. Where two fragments meet, a constant is per site, and is to be multiplied by both coverages. The adsorbate's atoms vibrate harmonically on a rigid slab, with imaginary modes and those under 50 cm⁻¹ raised to that, which understates the entropy of what is loosely bound. They leave out the layer's own vibrations and the entropy of its arrangements. The products apart have no energy here, so no rise to them is counted.", "°C": [200, 300, 400], "forward": {"rev-vdW-DF2_zero_point_change_to_the_top_eV": -0.13, "rev-vdW-DF2_prefactor_over_the_top_at_300_°C_per_s": "1.0e+13", "log10_rate_constant_per_s": {"rev-vdW-DF2": [9.4, 10.1, 10.6], "r²SCAN+rVV10": [9.7, 10.4, 10.8], "optB88-vdW": [9.3, 10.1, 10.6], "RPBE": [9.0, 9.8, 10.3], "range": [0.7, 0.6, 0.5], "range_without_RPBE": [0.4, 0.3, 0.2]}}, "from_the_gas": {"about": "Of an ideal gas that is trapped at every collision, and then either leaves or takes this step, on 15 sites a nm². It assumes a free way to where the path begins, which may be a ready hole in the layer, so the real chance may be orders of magnitude lower.", "collisions_per_site_and_s_at_10_Pa": [4500.0, 4100.0, 3800.0], "log10_chance_per_collision_if_the_way_in_is_free": {"rev-vdW-DF2": [0.0, 0.0, 0.0], "r²SCAN+rVV10": [0.0, 0.0, 0.0], "optB88-vdW": [0.0, 0.0, 0.0], "RPBE": [-12.1, -10.7, -9.8], "range": [12.1, 10.7, 9.8], "range_without_RPBE": [0.0, 0.0, 0.0]}}}, "in_rev-vdW-DF2": {"apart": {"Ir(CH2CHCH2)3*": "C to 1 Ir (×2); H to 1 Ir", "H*": "H to 1 Ir"}, "along_the_path": {"before": {"eV_against_the_top_on_the_structures_mesh": -0.46, "parting_C13–H14_Å": 1.16, "bonded": "C to 1 Ir (×2)"}, "top": {"eV_against_the_top_on_the_structures_mesh": 0.0, "parting_C13–H14_Å": 1.7, "bonded": "C to 1 Ir (×2); H to 1 Ir"}, "after": {"eV_against_the_top_on_the_structures_mesh": -0.08, "parting_C13–H14_Å": 2.33, "bonded": "C to 1 Ir (×2); H to 1 Ir"}}, "at_the_top": {"bonds_to_the_slab_Å": {"C10–Ir(s)": [2.14], "H14–Ir(s)": [1.65], "C15–Ir(s)": [2.15]}, "own_bonds_Å": {"Ir1–C2": 2.28, "Ir1–C5": 2.15, "C2–C5": 1.41, "Ir1–C7": 2.11, "C5–C7": 1.45, "Ir1–C13": 1.96, "C10–C13": 1.48, "C13–C15": 1.46, "Ir1–C18": 2.35, "Ir1–C21": 2.19, "C18–C21": 1.4, "Ir1–C23": 2.18, "C21–C23": 1.43}, "bader_charge_e": 0.27, "bader_charges_e": {"Ir1": 0.6, "C2": -0.1, "C5": -0.07, "C7": -0.07, "C10": -0.16, "C13": -0.14, "C15": -0.11, "C18": -0.12, "C21": -0.07, "C23": -0.11}, "work_function_eV": {"the_layer_alone": 6.11, "with_it": 4.64}, "wavenumbers_cm-1": "258i 27 36 45 70 87 97 111 147 168 189 235 276 281 293 359 371 400 449 456 496 508 513 555 604 699 704 741 751 769 798 805 863 871 900 911 917 945 964 971 975 985 996 1005 1016 1021 1147 1165 1186 1212 1213 1223 1353 1376 1385 1389 1445 1457 1474 1495 1718 2788 2921 2938 3004 3015 3022 3036 3036 3044 3047 3086 3105 3128 3138", "to_the_nearest_spectators_Å": ["H17–O(l) 2.43", "H11–O(l) 2.45", "H6–O(l) 2.83"], "structure_Å": "Ir1 0.00 0.00 4.05; C2 -0.89 2.08 3.80; H3 -1.32 2.31 4.78; H4 -1.55 2.24 2.94; C5 0.50 2.04 3.59; H6 0.90 2.19 2.59; C7 1.35 1.51 4.64; H8 1.18 1.80 5.68; H9 2.40 1.34 4.39; C10 -0.53 -1.59 2.07; H11 -1.46 -1.08 2.43; H12 -0.52 -2.63 2.44; C13 0.73 -0.90 2.46; H14 0.72 0.51 1.53; C15 2.01 -1.50 2.09; H16 2.87 -0.97 2.51; H17 2.02 -2.56 2.40; C18 -0.98 -0.05 6.18; H19 -2.01 0.29 6.30; H20 -0.23 0.44 6.79; C21 -0.74 -1.32 5.63; H22 -1.59 -1.92 5.28; C23 0.59 -1.70 5.27; H24 1.43 -1.38 5.89; H25 0.73 -2.67 4.78; Ir(s) -0.63 -1.67 -0.06; Ir(s) 0.69 0.72 -0.11; Ir(s) 2.12 -1.59 -0.05; O(l) 2.06 -4.70 1.24; O(l) -3.34 -0.05 1.24; O(l) 3.39 2.25 1.25"}}, "notes": ["In RPBE the reactant lies above the free molecule at this structure, so barriers and rates from that state mean little there."], "doubts": ["The barrier to getting through the layer from the gas has no estimate here, and may be what limits this step."], "run_times": ["a search for a fragment's layers with the learned potential PET-MAD (179 atoms): 2,130 s on 16 vCPUs (AMD EPYC).", "anneals by molecular dynamics, and relaxations with a learned potential, and not DFT (158 atoms): 141 s on one shared H100.", "relaxations with a learned potential, and not DFT (158 atoms): 1 s on one shared H100.", "rev-vdW-DF2 relaxation of a slab in our DFT code, 4 runs (158 atoms): 162 to 243 s each on 16 vCPUs (AMD EPYC).", "a run of our DFT code that needed more memory, 3 runs (158 to 183 atoms): 204 to 469 s each on 16 vCPUs (AMD EPYC, Intel Xeon).", "rev-vdW-DF2 single point on a slab in our DFT code, with a search for lower electronic states, 3 runs (158 to 183 atoms): 683 to 3,236 s each on 32 vCPUs (AMD EPYC, Intel Xeon).", "a search for a fragment's poses with the learned potential PET-MAD (175 atoms): 2,022 s on 16 vCPUs (AMD EPYC).", "a search for a step's saddles with the learned potential PET-MAD, 2 runs (175 to 183 atoms): 2,789 to 3,866 s each on 16 vCPUs (AMD EPYC).", "a search for a fragment's poses among spectators with the learned potential PET-MAD (183 atoms): 793 s on 16 vCPUs (Intel Xeon).", "rev-vdW-DF2 search for a saddle and its ends in our DFT code, with the learned potential PET-MAD choosing the steps (183 atoms): 6,102 s on 16 vCPUs (Intel Xeon).", "r²SCAN+rVV10 single point on a slab in our DFT code, with a search for lower electronic states, 2 runs (158 to 183 atoms): 733 to 1,852 s each on 16 vCPUs (AMD EPYC, Intel Xeon).", "optB88-vdW single point on a slab in our DFT code, with a search for lower electronic states, 2 runs (158 to 183 atoms): 217 to 387 s each on 16 vCPUs (AMD EPYC, Intel Xeon).", "RPBE single point on a slab in our DFT code, with a search for lower electronic states, 2 runs (158 to 183 atoms): 166 to 315 s each on 16 vCPUs (AMD EPYC).", "rev-vdW-DF2 single point on a slab in our DFT code, with a search for lower electronic states (158 atoms): 92 s on 16 vCPUs (AMD EPYC).", "rev-vdW-DF2 force constants of an adsorbate by finite differences in our DFT code, 5 runs (183 atoms): 2,175 to 3,370 s each on 16 vCPUs (AMD EPYC, Intel Xeon)."]}